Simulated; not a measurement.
{"fragment": "SiBrI3", "formula": "SiBrI3", "face": "C54-TiSi₂(131)", "about": "Part of a network of reactions for the thermal atomic layer deposition of TiSi2 on itself. The slab was cut from the crystal at rev-vdW-DF2's lattice (a = 4.805, b = 8.267, c = 8.541 Å), and is 7.5 Å thick, with its lowest 50% of atoms held and Si and Ti outermost. In rev-vdW-DF2 its surface energy is 10% above that of the lowest face that was tried, (111), at chemical potentials midway between those of the film's equilibria with its two neighbouring solids. In rev-vdW-DF2's tests of this slab with Cl, CO and an adatom, a finer k-mesh than the energies' moved an energy of adsorption by up to 0.01 eV (0.8%), a wider cell (where the site was the same) by 0.008 eV (0.5%), and more held layers by 0.01 eV (0.7%), where the percentages are of those energies' mean size. By rev-vdW-DF2's static energies this ending would take up more Si even at the film's Si-poor limit, so a lone fragment here binds to a face that would probably be partly covered. The film is taken to be this form of the crystal, though it may grow in another, or be amorphous.", "method": "Plane-wave PAW DFT. rev-vdW-DF2 made the structures and vibrations, from starts that learned potentials proposed, and r²SCAN+rVV10, optB88-vdW and RPBE are single points on those structures. optB88-vdW is close kin to rev-vdW-DF2, so their agreement shows little, and RPBE has no dispersion, so it binds large fragments too weakly. A star marks what is adsorbed. Each fragment is alone in its cell on a clean face, where a film that grows is crowded and rough. Energies are electronic, with no zero-point energy unless they say so. The slab is Ti24Si48, with its lowest 36 atoms held, in a cell of 1.11 nm² by 25 Å, with a dipole correction. Its k-mesh is 2×2 shifted for structures and 3×3 shifted for energies, which are extrapolated from a Gaussian smearing of 0.2 eV. Each energy had a search for lower electronic states. rev-vdW-DF2's also tested for a magnet, and the other methods have spin only where it found one. Free molecules and solids were relaxed in rev-vdW-DF2 too, in cells and meshes of their own, and each method has one cutoff for them and the slab. Atoms count as bonded within 1.22 times the sum of their covalent radii plus 0.1 Å, and hollows of different stacking aren't told apart. Wavenumbers are with the slab held still, so by the reduced mass the stretch of a bond to one of its atoms is too low, by up to about half where that atom is much the lighter.", "search": "The learned potential PET-MAD relaxed 112 starts, which were made by bringing the free molecule down onto the face, and as that could put its centre on the slab, 72 more that were docked. It then tried 96 changes to the lowest. Another learned potential relaxed 144 more starts. DFT relaxed 5 of the proposed structures.", "known_errors": ["Against 9 binding energies of H, O and small molecules on Ru, Rh and Ir, derived from measurements, the mean absolute error was 0.33 eV (29% of the mean size) in rev-vdW-DF2, 0.49 (43%) in r²SCAN+rVV10, 0.33 (29%) in optB88-vdW and 0.29 (25%) in RPBE. In rev-vdW-DF2, all of them were too strong. RPBE's error is mostly that of NH₃ and two alkanes, which it binds too weakly or not at all. In rev-vdW-DF2, 7 differences between them of over 0.2 eV (0.61 on average) were 25% off, and 100% had the right sign. So rev-vdW-DF2 missed our pass mark (0.2 eV and 25%, with differences under 50% off and 85% right in sign). Trends between faces are barely tested. No measured case had a halogen, a precursor or a large ligand, or was on Mo or a compound.", "A random 75 early fragments were searched again, about three times as hard and from another seed. In rev-vdW-DF2 that found a state over 0.1 eV lower (3% of a mean formation energy) in 6 of them, by at most 0.8 eV. The larger ones among them had had about 50 to 65 starts on PET-MAD, where later ones have 112."], "first_starts_that_became_something_else_on_PET-MAD": {"SiBrI2* + I*": 55, "SiI* + Br* + 2 I*": 16, "SiBrI* + 2 I*": 8, "SiI3* + Br*": 7, "others": 15}, "outcome": "No minimum was found in which it stays whole. In rev-vdW-DF2 the lowest of its starts relaxed to SiBrI2* + I*.", "doubts": ["Some of these results are doubtful; see the notes after them."], "notes_on_the_results": {"doubts": ["It has a pose in rev-vdW-DF2 that counts as broken, though its Si–I distance is only 3.24 Å, so whether it stays whole depends on where a bond is taken to end."]}, "run_times": ["a search for a fragment's poses with the learned potential PET-MAD (77 atoms): 946 s on 16 vCPUs (Intel Xeon).", "relaxations with a learned potential, and not DFT (77 atoms): 19 s on one shared H100.", "rev-vdW-DF2 relaxation of a slab, 6 runs (72 to 77 atoms): 31 to 334 s each on 16 vCPUs (AMD EPYC, Intel Xeon).", "rev-vdW-DF2 single point on a slab, with a search for lower electronic states, 2 runs (72 atoms): 14 to 344 s each on 16 vCPUs (AMD EPYC).", "r²SCAN+rVV10 single point on a slab, with a search for lower electronic states (72 atoms): 104 s on 16 vCPUs (AMD EPYC).", "optB88-vdW single point on a slab, with a search for lower electronic states (72 atoms): 31 s on 16 vCPUs (AMD EPYC).", "RPBE single point on a slab, with a search for lower electronic states (72 atoms): 40 s on 16 vCPUs (Intel Xeon)."]}